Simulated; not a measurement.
{"formula": "K8OBr3Cl3", "space_group": "R-3m", "property": "refractive index and optical absorption", "method": {"name": "r²SCAN+rVV10 by independent particles, moved to HSE06's gap, without excitons, local fields, phonons or spin–orbit coupling", "program": "dft", "known_error": "In our tests on 54 crystals with direct gaps over 1.2 eV, it missed the refractive index measured below the gap by 3% on average, while Abbe numbers were about a quarter too high, and absorption near the edge was often only half the measured."}, "notes": ["The onsets share the error of HSE06's gap. In our tests on 150 semiconductors to which it gave 1 to 4 eV, HSE06 missed the measured gap by 0.3 eV on average, and was up to about 1 eV too narrow in ionic ones.", "The remaining notes are on the crystal's structure and ground state.", "The gap in r²SCAN+rVV10 is typically 20 to 30% too narrow, by our tests."], "values": {"refractive_index_at_long_wavelengths": 1.54, "electronic_permittivity": 2.37, "refractive_index_at_589_nm": 1.56, "birefringence_at_long_wavelengths": 0.003, "birefringence_at_589_nm": 0.003, "abbe_number": 30, "onset_of_direct_absorption_at_1_per_μm_eV": 3.24, "onset_above_band_gap_eV": 0.16, "onset_of_direct_absorption_at_10_per_μm_eV": 5.88, "direct_absorption_at_589_nm_per_μm": 0, "efficiency_of_an_ideal_solar_cell_0.5_μm_thick_by_direct_absorption_percent": 2.3}, "structure": {"cell": {"a": 8.87, "c": 22.338}, "sites": [["K", "6c", 0, 0, 0.2544], ["K", "18h", 0.1399, 0.8601, 0.0664], ["O", "3a", 0, 0, 0], ["Br", "9d", 0.5, 0, 0.5], ["Cl", "9e", 0.5, 0, 0]], "relaxed_in": "r²SCAN+rVV10", "starting_structure": "a calculated one from the Alexandria database"}, "ground_state": {"method": "r²SCAN+rVV10", "program": "dft", "energy_above_hull_meV_per_atom": 22, "magnetic_order": "none"}, "notes_on_the_results": {"notes": ["Every transition is moved up by 0.94 eV, which makes the least direct gap 3.08 eV, as in HSE06. That is also its band gap.", "The transition across r²SCAN+rVV10's least direct gap, at Γ, is weak: its Kane energy 2|p|²/m is 0.26 eV, as a mean over polarisations (0.25 across c and 0.27 along c). That is summed over the 3 transitions within about 0.03 eV of the lowest. The first transition at that point whose mean Kane energy is 1 eV or more lies 2.55 eV higher.", "The polarisations' onsets lie close together: their spread, from where one reaches 1 per μm to where all do, is 0.03 eV.", "Up to 10 eV, the mean ε₂, smoothed by 0.1 eV, has peaks of 0.21 at 3.9 eV, 0.31 at 4.9 eV, 0.65 at 6.7 eV and 2.7 at 9.3 eV.", "Sunlight (AM1.5G) offers 1.5 mA/cm² above the band gap of 3.08 eV, of which a film 500 nm thick on a mirror, with no reflection at its front, absorbs 0.9. With only the radiative loss of a perfect absorber with that gap, a film's efficiency would be 2.3%."]}, "run_times": {"this_property": ["HSE06 single point with band energies (15 atoms, 25 k-points, bands at 3 k-points): 28 s on 16 vCPUs (Intel Xeon).", "r²SCAN+rVV10 single point with independent-particle optics (15 atoms, 50 k-points, 147 bands, k·p interpolation between the k-points): 38 s on 4 vCPUs (AMD EPYC).", "r²SCAN+rVV10 single point with independent-particle optics (15 atoms, 50 k-points, 1 k-point for the optics, 30 empty bands): 53 s on 4 vCPUs (Intel Xeon).", "Together these used 14 vCPU-minutes."]}}